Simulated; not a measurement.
{"formula": "Be4Si2O7(OH)2", "space_group": "Cmc2_1", "property": "dielectric response", "method": {"name": "r²SCAN perturbation theory, at 0 K", "program": "dft"}, "notes": ["Harmonic stretches of bonds to H lie several per cent above the real ones.", "Any group that turns in the real crystal, and would add to the static permittivity, is held here in one orientation.", "The indices and the reflectance, at normal incidence, hold well below the gap and above the vibrations, and the polarisability is by Clausius and Mossotti's relation. A single permittivity is a mean over directions, and the single index and the reflectance follow from the mean electronic permittivity. The principal indices are listed lowest first, and the birefringence is their spread.", "Tensors have x along a and y in the plane of a and b, and a Born tensor is that of the atom at its site's listed position, with a row for each direction of the field. An element's sites are numbered in the structure's order.", "The listed frequencies are harmonic, at Γ and transverse, with each degenerate set given once. Stability away from Γ wasn't calculated.", "The static permittivity is for a cell that keeps its shape, so it leaves out any part from a piezoelectric strain.", "The remaining notes are on the crystal's structure and ground state.", "The gap in r²SCAN is typically 20 to 30% too narrow, by our tests."], "structure": {"cell": {"a": 8.703, "b": 15.224, "c": 4.564}, "sites": [["Be", "8b", 0.1723, 0.0528, 0], ["Be", "8b", 0.1737, 0.2797, 0.4949], ["H", "4a", 0, 0.1336, 0.7932], ["H", "4a", 0, 0.1997, 0.2804], ["Si", "8b", 0.1749, 0.3859, 0.9966], ["O", "4a", 0, 0.089, 0.9438], ["O", "4a", 0, 0.2439, 0.433], ["O", "4a", 0, 0.4159, 0.9345], ["O", "8b", 0.2065, 0.2905, 0.8448], ["O", "8b", 0.2085, 0.0429, 0.3499], ["O", "8b", 0.2098, 0.3757, 0.345]], "relaxed_in": "r²SCAN", "starting_structure": "a measured one from the Crystallography Open Database"}, "values": {"static_permittivity": 5.21, "electronic_permittivity": 2.57, "ionic_permittivity": 2.64, "refractive_index": 1.6, "principal_refractive_indices": [1.589, 1.606, 1.615], "birefringence": 0.026, "reflectance_below_the_gap": 0.054, "electronic_polarisability_Å3_per_formula_unit": 12.4, "static_permittivity_tensor": [[4.87, 0, 0], [0, 5.43, 0], [0, 0, 5.34]], "electronic_permittivity_tensor": [[2.53, 0, 0], [0, 2.58, 0], [0, 0, 2.61]], "born_charges_e": [{"site": "Be1", "mean": 1.9, "tensor": [[1.82, -0.15, 0.04], [-0.06, 1.95, 0.04], [-0.05, -0.14, 1.92]]}, {"site": "Be2", "mean": 1.85, "tensor": [[1.76, -0.01, -0.01], [0, 1.88, 0.15], [0.01, -0.07, 1.92]]}, {"site": "H1", "mean": 0.46, "tensor": [[0.45, 0, 0], [0, 0.48, -0.06], [0, -0.08, 0.44]]}, {"site": "H2", "mean": 0.47, "tensor": [[0.45, 0, 0], [0, 0.51, 0.07], [0, 0.1, 0.45]]}, {"site": "Si", "mean": 3.19, "tensor": [[3.26, -0.14, 0.06], [0.21, 3.1, -0.04], [-0.06, 0.01, 3.21]]}, {"site": "O1", "mean": -1.38, "tensor": [[-1.89, 0, 0], [0, -1.18, -0.02], [0, 0.01, -1.06]]}, {"site": "O2", "mean": -1.38, "tensor": [[-1.84, 0, 0], [0, -1.21, 0.01], [0, 0.04, -1.09]]}, {"site": "O3", "mean": -1.69, "tensor": [[-2.82, 0, 0], [0, -1.14, 0.06], [0, 0.02, -1.11]]}, {"site": "O4", "mean": -1.72, "tensor": [[-1.35, 0.37, -0.13], [0.31, -1.92, -0.2], [-0.09, -0.21, -1.88]]}, {"site": "O5", "mean": -1.74, "tensor": [[-1.34, -0.35, -0.25], [-0.42, -1.98, -0.04], [-0.19, -0.01, -1.89]]}, {"site": "O6", "mean": -1.72, "tensor": [[-1.32, -0.22, -0.26], [-0.32, -1.75, 0.1], [-0.2, 0.11, -2.09]]}], "infrared_active_frequencies_cm-1": [184, 184, 185, 196, 197, 208, 213, 220, 223, 233, 243, 247, 301, 304, 312, 334, 340, 354, 362, 363, 387, 394, 419, 429, 443, 447, 451, 463, 493, 505, 524, 540, 540, 542, 579, 583, 614, 643, 651, 661, 695, 699, 700, 712, 713, 722, 726, 730, 747, 750, 759, 765, 769, 778, 784, 814, 833, 836, 840, 893, 895, 931, 933, 943, 951, 971, 993, 1015, 1031, 1100, 1104, 1180, 3686, 3686, 3729, 3730], "permittivity_that_each_adds": [0.0, 0.0, 0.02, 0.04, 0.01, 0.04, 0.01, 0.0, 0.0, 0.0, 0.0, 0.01, 0.03, 0.0, 0.0, 0.01, 0.06, 0.01, 0.03, 0.02, 0.01, 0.03, 0.08, 0.07, 0.02, 0.01, 0.03, 0.0, 0.01, 0.0, 0.02, 0.0, 0.03, 0.11, 0.01, 0.0, 0.0, 0.01, 0.0, 0.09, 0.14, 0.06, 0.07, 0.21, 0.0, 0.2, 0.03, 0.06, 0.07, 0.13, 0.06, 0.0, 0.02, 0.06, 0.05, 0.03, 0.03, 0.08, 0.0, 0.06, 0.01, 0.15, 0.15, 0.02, 0.0, 0.0, 0.0, 0.0, 0.0, 0.02, 0.1, 0.0, 0.0, 0.0, 0.0, 0.0], "other_optical_frequencies_cm-1": [178, 196, 233, 283, 367, 398, 419, 453, 491, 539, 631, 698, 709, 736, 760, 786, 808, 893, 931, 954, 1092, 1096, 1196], "highest_polar_longitudinal_frequency_cm-1": 3734}, "measured": ["Measured: refractive index 1.602 (bertrandite, at 589 nm).", "Measured: size of the birefringence 0.027 (bertrandite, single crystal)."], "ground_state": {"method": "r²SCAN", "program": "dft", "energy_above_hull_meV_per_atom": 0, "magnetic_order": "none"}, "notes_on_the_results": {"notes": ["Of the 2.64 that the ions add to the mean permittivity, 0.21 comes from the vibration at 712 cm⁻¹ (kinetic energy 47% O and 39% Be). The lowest vibration that adds 0.1 or more is at 542 cm⁻¹ (56% O, 28% Be and 16% Si), and adds 0.11. The polar vibrations' mean frequency, weighted by what each adds and taken over inverse squares, is 563 cm⁻¹. That leaves out those under 208 cm⁻¹, which together add only 0.07.", "The lowest optical vibration's kinetic energy is 62% O and 28% Si, and the highest one's 94% H."], "on_the_method": {"known_error": "In our tests against measurements, in r²SCAN, electronic permittivities of main-group and closed-shell compounds were typically 4% too high (65 crystals), and static ones under 20 were 4% off (85, mostly measured at room temperature), but no tested crystal was molecular or hydrogen-bonded."}}, "run_times": {"this_property": ["r²SCAN DFPT Γ-point phonons, permittivity and Born charges with their ground state (34 atoms, 32 k-points, further k-points of its own for the field's response): 64 s on 16 vCPUs (AMD EPYC)."]}}